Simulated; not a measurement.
{"formula": "Cu2ZnF6", "space_group": "Pnnm", "property": "relaxed structure and formation energy", "method": {"name": "r²SCAN", "program": "dft", "known_error": "On oxides and halides in our tests, it missed measured formation enthalpies by 0.07 eV per atom and volumes by 1% on average. Its competing phases and elements may have used any of our builds. Put on one zero, their energies agreed within 0.13 meV per atom in nine of ten, but about one magnetic run in fifty ended in another state."}, "notes": ["DFT took every step of the relaxation. No distortion of lower symmetry was looked for, except any that an order of spins or orbitals brings, so the crystal may be unstable against one.", "The hull is built from a list of measured and predicted phases of these elements, in the same method. Most of those were relaxed by a learned potential and then loosely by DFT, which in a few left the potential's cell as it was.", "In our tests the cohesive energies of 22 transition metals missed by 0.4 eV per atom on average, and a compound carries its elements' errors in proportion.", "A label such as F1 counts that element's sites, in the structure's order.", "The formation energy is relative to fcc Cu, hcp Zn and F₂ molecules.", "Our list of phases has no other structure of this formula, so none was compared.", "r²SCAN can choose the wrong magnetic order, or give one to a crystal that really has none."], "caution": "Some of these results are doubtful; see the notes after them.", "values": {"formation_energy_eV_per_atom": -2.041, "energy_above_hull_meV_per_atom": 44, "cohesive_energy_eV_per_atom": 3.66, "band_gap_eV": 1.42, "gap_is_direct": false, "least_direct_gap_eV": 1.45, "density_g_per_cm3": 4.72, "volume_Å3_per_atom": 11.97, "magnetic_order": "antiferromagnetic", "kind_of_order_is_decided_in_this_method": true, "net_moment_μB_per_formula_unit": 0.0, "dimensions_of_bonding": 3, "is_polar": false, "nearest_neighbours_Å": {"Cu–F": 1.88, "Zn–F": 2.0}, "neighbours": {"Cu": "6 F (2 at 1.88, 2 at 1.96 and 2 at 2.32 Å) [CuF₆ octahedron, uneven bonds, angles 78 to 98°]", "Zn": "6 F (4 at 2.00 and 2 at 2.11 Å) [ZnF₆ octahedron, angles 82 to 98°]", "F1": "2 Cu at 1.96 Å and 1 Zn at 2.11 Å", "F2": "2 Cu at 1.88 and 2.32 Å and 1 Zn at 2.00 Å"}, "shortest_distances_of_other_pairs_Å": {"Cu–Cu": 3.02, "Cu–Zn": 3.2}, "lowest_mixture_of_other_formulas": [{"formula": "CuF2", "space_group": "P2_1/c", "share_of_atoms": 0.667, "formation_energy_eV_per_atom": -1.833, "structure_is_from": "the Materials Project"}, {"formula": "ZnF2", "space_group": "P4_2/mnm", "share_of_atoms": 0.333, "formation_energy_eV_per_atom": -2.591, "structure_is_from": "the Materials Project"}], "energy_above_that_mixture_meV_per_atom": 44}, "structure": {"cell": {"a": 4.548, "b": 5.641, "c": 8.4}, "sites": [["Cu", "4e", 0, 0, 0.1796], ["Zn", "2c", 0, 0.5, 0], ["F", "4g", 0.1918, 0.1602, 0], ["F", "8h", 0.246, 0.1443, 0.332]], "relaxed_in": "r²SCAN", "before_relaxation": {"source": "a calculated one from the Alexandria database", "space_group": "Pnnm", "cell": {"a": 4.634, "b": 5.724, "c": 8.513}, "sites": [["Cu", "4e", 0, 0, 0.1799], ["Zn", "2c", 0, 0.5, 0], ["F", "4g", 0.1924, 0.1615, 0], ["F", "8h", 0.2463, 0.1463, 0.3313]]}}, "notes_on_the_results": {"notes": ["Through its 6 F, Cu shares edges with 1 Cu and 2 Zn, and corners with 4 Cu (Cu–F–Cu 130°) and 2 Zn. Through its 6 F, Zn shares edges with 4 Cu, and corners with 4 Cu.", "Started from a learned potential's guess instead, DFT relaxes the crystal into another form, which isn't clearly lower.", "The band gap is indirect, from Γ to the zone-boundary point k = (0.5, 0.5, 0.5). The least direct gap lies at the zone-boundary point k = (0, 0, 0.5). Here k is in the reciprocal axes of the conventional cell.", "Without a U, the gap in r²SCAN of a compound with moments on an open d shell can be several times too narrow."]}, "run_times": {"relaxation_and_ground_state": ["The learned potential PET-MAD, first guess at the structure, which DFT may not use (18 atoms): 10 s on 4 vCPUs (AMD EPYC).", "r²SCAN single point, 21 runs: from 11 s (18 atoms, 48 k-points, light settings) to 36 s (36 atoms, 24 k-points, spin-polarised, light settings) on 4 vCPUs (AMD EPYC), summing to 7.8 min.", "r²SCAN single point, 35 runs (spin-polarised): from 9 s (18 atoms, 126 k-points, light settings) to 38 s (36 atoms, 63 k-points, light settings) on 16 vCPUs (AMD EPYC), summing to 11 min.", "r²SCAN relaxation, 6 runs (spin-polarised): from 12 s (18 atoms, 48 k-points, 6 steps) to 88 s (36 atoms, 112 k-points, 10 steps) on 16 vCPUs (AMD EPYC), summing to 4.1 min.", "r²SCAN single point with band energies, 2 runs (18 atoms, 180 k-points, spin-polarised): 28 s (bands at 22 k-points) and 30 s (bands at 71 k-points) on 16 vCPUs (AMD EPYC).", "Together these used 4.8 vCPU-hours."]}}